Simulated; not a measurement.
{"formula": "Ba2Zn2Sb2O", "space_group": "P6_3/mmc", "property": "infrared spectrum", "method": {"name": "r²SCAN+rVV10, from the harmonic vibrations at Γ and the Born charges, with the response to a field in r²SCAN", "program": "dft", "known_error": "In our tests of r²SCAN on 200 measured infrared and Raman lines of 41 crystals, half of the frequencies were within 1.6% and nine in ten within 7%, soft ones worst, but no intensity was compared with a measurement."}, "notes": ["By symmetry, the optical modes are 2A1g + 2E1g + 4E2g, seen in Raman spectra alone; 4A2u + 4E1u, seen in infrared spectra alone; and 4B1g + 3B2u + 3E2u, seen in neither.", "Only a few kinds of bond are examined in naming a mode's motion, so it may also stretch others.", "The lines are at their harmonic, transverse frequencies. Stability away from Γ wasn't calculated. Intensities are areas, averaged over directions and for a mole of the formula as it's written. A relative one has the largest as 100, and is null where symmetry forbids the line. Brackets give the direction of the field that is absorbed. Only the main shares of the kinetic energy are given.", "The values leave out spin–orbit coupling.", "The remaining notes are on the crystal's structure and ground state.", "The gap of an oxide of Zn, Cd, In or tetravalent Sn in r²SCAN+rVV10 is often half the real one.", "With spin–orbit coupling a gap in r²SCAN+rVV10 is usually too narrow, so it needn't be nearer the real one than the gap without."], "values": {"infrared_active_lines": 8, "strongest_line_cm-1": 459, "its_intensity_km_per_mol": 1463, "total_intensity_km_per_mol": 3446, "highest_polar_longitudinal_frequency_cm-1": 517, "lines": [{"frequency_cm-1": 38, "symmetry": "E2g", "relative_intensity": null, "raman_active": true, "kinetic_energy": "Ba 38%, Sb 32%, Zn 27%"}, {"frequency_cm-1": 45, "symmetry": "E2u", "relative_intensity": null, "raman_active": false, "kinetic_energy": "Ba 53%, Sb 37%"}, {"frequency_cm-1": 53, "symmetry": "B1g", "relative_intensity": null, "raman_active": false, "kinetic_energy": "Ba 35%, Sb 34%, Zn 27%"}, {"frequency_cm-1": 68, "symmetry": "B2u", "relative_intensity": null, "raman_active": false, "kinetic_energy": "Sb 49%, Ba 47%"}, {"frequency_cm-1": 70, "symmetry": "E1u (⊥ c)", "relative_intensity": 0, "raman_active": false, "kinetic_energy": "Ba 94%"}, {"frequency_cm-1": 74, "symmetry": "E1g", "relative_intensity": null, "raman_active": true, "kinetic_energy": "Sb 67%, Zn 33%"}, {"frequency_cm-1": 89, "symmetry": "E2u", "relative_intensity": null, "raman_active": false, "kinetic_energy": "Ba 46%, Sb 31%, Zn 24%"}, {"frequency_cm-1": 96, "symmetry": "E2g", "relative_intensity": null, "raman_active": true, "kinetic_energy": "Ba 54%, Sb 37%"}, {"frequency_cm-1": 100, "symmetry": "E1u (⊥ c)", "relative_intensity": 13, "raman_active": false, "kinetic_energy": "Ba 56%, Sb 33%"}, {"frequency_cm-1": 105, "symmetry": "A1g", "relative_intensity": null, "raman_active": true, "kinetic_energy": "Sb 94%"}, {"frequency_cm-1": 106, "symmetry": "A2u (∥ c)", "relative_intensity": 7, "raman_active": false, "kinetic_energy": "Ba 86%"}, {"frequency_cm-1": 113, "symmetry": "A2u (∥ c)", "relative_intensity": 9, "raman_active": false, "kinetic_energy": "Ba 56%, Sb 44%"}, {"frequency_cm-1": 127, "symmetry": "B1g", "relative_intensity": null, "raman_active": false, "kinetic_energy": "Ba 57%, Sb 41%"}, {"frequency_cm-1": 137, "symmetry": "B2u", "relative_intensity": null, "raman_active": false, "kinetic_energy": "Ba 53%, Sb 46%"}, {"frequency_cm-1": 139, "symmetry": "A2u (∥ c)", "relative_intensity": 0, "raman_active": false, "kinetic_energy": "Zn 67%, Ba 16%", "motion": "shifts Zn₂O groups"}, {"frequency_cm-1": 140, "symmetry": "B1g", "relative_intensity": null, "raman_active": false, "kinetic_energy": "Zn 65%, Sb 24%", "motion": "shifts Zn₂O groups"}, {"frequency_cm-1": 164, "symmetry": "E2u", "relative_intensity": null, "raman_active": false, "kinetic_energy": "Zn 66%, Sb 32%", "motion": "turns Zn₂O groups"}, {"frequency_cm-1": 165, "symmetry": "E1g", "relative_intensity": null, "raman_active": true, "kinetic_energy": "Zn 67%, Sb 33%", "motion": "turns Zn₂O groups"}, {"frequency_cm-1": 165, "symmetry": "E1u (⊥ c)", "relative_intensity": 41, "raman_active": false, "kinetic_energy": "Zn 66%, Sb 30%", "motion": "shifts Zn₂O groups"}, {"frequency_cm-1": 166, "symmetry": "E2g", "relative_intensity": null, "raman_active": true, "kinetic_energy": "Zn 66%, Sb 31%", "motion": "shifts Zn₂O groups"}, {"frequency_cm-1": 181, "symmetry": "A1g", "relative_intensity": null, "raman_active": true, "kinetic_energy": "Zn 94%", "motion": "stretches Zn–O symmetrically"}, {"frequency_cm-1": 182, "symmetry": "B2u", "relative_intensity": null, "raman_active": false, "kinetic_energy": "Zn 95%", "motion": "stretches Zn–O symmetrically"}, {"frequency_cm-1": 275, "symmetry": "E1u (⊥ c)", "relative_intensity": 65, "raman_active": false, "kinetic_energy": "O 95%", "motion": "bends Zn₂O groups"}, {"frequency_cm-1": 275, "symmetry": "E2g", "relative_intensity": null, "raman_active": true, "kinetic_energy": "O 95%", "motion": "bends Zn₂O groups"}, {"frequency_cm-1": 459, "symmetry": "A2u (∥ c)", "relative_intensity": 100, "raman_active": false, "kinetic_energy": "O 93%", "motion": "stretches Zn–O antisymmetrically"}, {"frequency_cm-1": 517, "symmetry": "B1g", "relative_intensity": null, "raman_active": false, "kinetic_energy": "O 93%", "motion": "stretches Zn–O antisymmetrically"}]}, "structure": {"cell": {"a": 4.578, "c": 20.086}, "sites": [["Ba", "2a", 0, 0, 0], ["Ba", "2b", 0, 0, 0.25], ["Zn", "4f", "1/3", "2/3", 0.1493], ["Sb", "4f", "1/3", "2/3", 0.6134], ["O", "2c", "1/3", "2/3", 0.25]], "relaxed_in": "r²SCAN+rVV10", "starting_structure": "a calculated one from the Open Quantum Materials Database"}, "ground_state": {"method": "r²SCAN+rVV10", "program": "dft", "energy_above_hull_meV_per_atom": 0, "magnetic_order": "none"}, "notes_on_the_results": {"notes": ["The Born charges, as means over directions and each element's atoms, are 2.70 for Ba, 2.01 for Zn, −3.01 for Sb and −3.39 for O. A line's dipole needn't follow from the mean Born charges, since their principal values run from −3.52 to −2.01 for Sb and from −4.88 to −2.65 for O."]}, "run_times": {"this_property": ["r²SCAN+rVV10 finite-difference Γ-point phonons with their ground state (14 atoms, 98 k-points): 64 s on 16 vCPUs (AMD EPYC).", "r²SCAN DFPT permittivity and Born charges with their ground state (14 atoms, 98 k-points, 242-point k-mesh for the density and further k-points of its own for the field's response): 2.2 min on 16 vCPUs (AMD EPYC).", "Together these used 53 vCPU-minutes."]}}